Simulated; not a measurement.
{"formula": "Ga2Al2GeO8", "space_group": "C2/m", "property": "lattice thermal conductivity", "of": {"temperature_K": 600}, "method": {"name": "the phonons' Boltzmann equation with three-phonon, four-phonon and isotope scattering, and wave-like tunnelling between branches, on forces from r²SCAN", "program": "The DFT code, phono3py 4.13 and FourPhonon 1.3, with our own scripts for the force constants", "known_error": "In our test of r²SCAN near 300 K on 44 crystals that are bonded in three dimensions, it lay typically 13% above single crystals' measured values and 50% above polycrystals', and one in ten was off by a factor of 2."}, "notes": ["The crystal is taken as perfectly ordered, and any mixing of its elements on one kind of site, as in a solid solution, would usually lower the conductivity, and greatly if their masses differ widely.", "The conductivity is a mean over directions, for the perfect lattice as it is at 0 K, whether or not that survives to this temperature.", "The force constants were fitted to the forces in 108 randomly displaced supercells, with Born charges found by perturbation theory with r²SCAN.", "The strongest bonds set the cubic forces' share, which says little of a loosely held atom.", "The carriers' medians are weighted by the heat that each mode carries, and that of the free path needn't be the product of the other two. These medians follow whichever modes still carry the heat, so more scattering can raise them.", "The carriers' speed along a direction is only its part that way, and the figures that name no direction are of the mean.", "Branches are counted from the lowest at each wavevector.", "The phonons' mesh has 510 wavevectors, and a listed mode's share of the heat is that of all its equivalent wavevectors together. The modes nearest Γ also stand for the longer waves that the mesh misses, so their shares, and those of the lowest frequencies, depend on the mesh.", "Tunnelling between branches is in the conductivity, and is left out of the shares of the heat and of the medians.", "Wavevectors q are in the reciprocal axes of the conventional cell.", "The remaining notes are on the crystal's structure and ground state.", "The gap in r²SCAN is typically 20 to 30% too narrow, by our tests."], "caution": "The crystal's structure or ground state is in some doubt; see the notes after the results.", "structure": {"cell": {"a": 12.064, "b": 2.965, "c": 9.266, "beta": 124.79}, "sites": [["Ga", "4i", 0.237, 0, 0.6386], ["Al", "4i", 0.4648, 0, 0.285], ["Ge", "2a", 0, 0, 0], ["O", "4i", 0.1021, 0, 0.6945], ["O", "4i", 0.1658, 0, 0.2123], ["O", "4i", 0.3583, 0, 0.5413], ["O", "4i", 0.4462, 0, 0.0819]], "relaxed_in": "r²SCAN", "starting_structure": "a calculated one from the Open Quantum Materials Database"}, "values": {"conductivity_W_per_m_K": 7.9, "conductivity_by_axis_W_per_m_K": {"a": 4.6, "b": 12, "c": 6.4}, "principal_conductivities_W_per_m_K": [4.6, 7.4, 12], "isotopically_pure_conductivity_W_per_m_K": 7.9, "conductivity_in_100_nm_grains_W_per_m_K": 5.8, "conductivity_by_axis_within_one_100_nm_grain_W_per_m_K": {"a": 3.1, "b": 9.2, "c": 4.2}, "frequency_below_which_heat_is_carried_in_100_nm_grains_cm-1": {"50%": 124, "90%": 372}, "percent_of_heat_by_the_lowest_three_branches_in_100_nm_grains": 56, "lattice_thermal_diffusivity_mm2_per_s": 2.2, "isochoric_heat_capacity_MJ_per_m3_K": 3.54, "heat_carriers": {"median_free_path_nm": 23, "median_speed_km_per_s": 4.1, "median_lifetime_ps": 4.9, "percent_of_heat_capacity_that_carries_half_the_heat": 0.7}, "heat_carriers_along_the_best_direction": {"median_speed_km_per_s": 3.3, "median_lifetime_ps": 2.7, "percent_of_heat_capacity_that_carries_half_the_heat": 1.2}, "heat_carriers_along_the_worst_direction": {"median_speed_km_per_s": 3.2, "median_lifetime_ps": 9.1, "percent_of_heat_capacity_that_carries_half_the_heat": 0.13}, "frequency_below_which_heat_is_carried_cm-1": {"50%": 92, "90%": 299}, "percent_of_heat_by_frequency_cm-1": {"0 to 50": 19, "50 to 100": 36, "100 to 150": 16, "150 to 200": 6, "200 to 250": 8, "250 to 300": 5, "300 to 350": 2, "350 to 400": 2, "400 to 450": 1, "over 450": 5}, "percent_of_heat_by_branch": {"1": 21, "2": 27, "3": 20, "4": 2, "5": 4, "6": 2, "7 to 39": 24}, "modes_that_carry_the_most_heat": [{"branch": 2, "at": "q = (0, 1/17, 0)", "equivalent_wavevectors": 2, "frequency_cm-1": 31, "speed_km_per_s": 4.7, "lifetime_ps": 90, "percent_of_heat": 4.4}, {"branch": 3, "at": "q = (0, 0, 1/5)", "equivalent_wavevectors": 2, "frequency_cm-1": 74, "speed_km_per_s": 8.2, "lifetime_ps": 18, "percent_of_heat": 3.9}, {"branch": 2, "at": "q = (1/3, 0, −1/5)", "equivalent_wavevectors": 2, "frequency_cm-1": 44, "speed_km_per_s": 4.4, "lifetime_ps": 48, "percent_of_heat": 3.3}, {"branch": 3, "at": "q = (0, 1/17, 0)", "equivalent_wavevectors": 2, "frequency_cm-1": 62, "speed_km_per_s": 9.1, "lifetime_ps": 16, "percent_of_heat": 3.0}, {"branch": 2, "at": "q = (0, 1/17, 1/5)", "equivalent_wavevectors": 4, "frequency_cm-1": 57, "speed_km_per_s": 5.1, "lifetime_ps": 20, "percent_of_heat": 2.7}, {"branch": 1, "at": "q = (0, 1/17, 1/5)", "equivalent_wavevectors": 4, "frequency_cm-1": 47, "speed_km_per_s": 4.3, "lifetime_ps": 24, "percent_of_heat": 2.3}, {"branch": 1, "at": "q = (1/3, 0, −1/5)", "equivalent_wavevectors": 2, "frequency_cm-1": 37, "speed_km_per_s": 3.6, "lifetime_ps": 48, "percent_of_heat": 2.2}, {"branch": 1, "at": "q = (0, 0, 1/5)", "equivalent_wavevectors": 2, "frequency_cm-1": 36, "speed_km_per_s": 4.2, "lifetime_ps": 34, "percent_of_heat": 1.9}], "heat_capacity_weighted_anharmonic_linewidth_percent_of_frequency": 3.0, "cubic_forces_at_classical_thermal_displacements_percent_of_harmonic": 18, "four_phonon_percent_of_heat_carrying_phonons_scattering": 10, "tunnelling_percent_of_conductivity": 10}, "ground_state": {"method": "r²SCAN", "program": "dft", "energy_above_hull_meV_per_atom": 23, "magnetic_order": "none"}, "notes_on_the_results": {"notes": ["The direction of the lowest principal value lies 2° from a.", "The conductivity would be 11% higher without four-phonon scattering, and unchanged in the relaxation-time approximation.", "Our own correction for the longest sound waves, which phono3py's mesh samples poorly, gives 14% of the conductivity.", "The grains' walls are taken to scatter every phonon. The conductivity in grains includes 0.77 W/(m K) of tunnelling, which was calculated again with the walls' scattering added to the modes' widths. The values by axis within one grain include tunnelling.", "Tunnelling isn't calculated again for the mean values without four-phonon scattering and with one isotope of each element, but is held at 0.77 W/(m K).", "By the fitted force constants, the lowest optical mode at Γ is 158 cm⁻¹, moving the atoms mostly along b, with 69% of its kinetic energy on Ge, 14% on Ga and 13% on O; and the lowest mode of the waves that double the cell, at q = (1, 0, 1/2), is 76 cm⁻¹, with 46% of its kinetic energy on Ga, 25% on O and 22% on Ge. A mode can be low because its atoms are heavy, so these shares needn't show which atom is held most loosely.", "A separate calculation of its harmonic spectrum, by frozen waves, found no imaginary mode at its own wavevectors.", "The remaining notes are on the crystal's structure and ground state.", "Another structure of this formula, one from OQMD in space group C2/m too but with its atoms arranged differently, lies 18 meV per atom below the crystal."]}, "run_times": {"this_property": ["Drawing of randomly displaced supercells: 2 s on 4 vCPUs (AMD EPYC).", "r²SCAN single point, 46 runs: from 4 s (65 atoms, 2×2×2 k-mesh) to 19 s (65 atoms, 10 k-points) on 16 vCPUs, summing to 6.9 min.", "r²SCAN single point, 66 runs: from 14 s (52 atoms, 4 k-points) to 39 s (52 atoms, 2×2×2 k-mesh) on 4 vCPUs (Intel Xeon), summing to 25 min.", "r²SCAN DFPT permittivity and Born charges with their ground state (13 atoms, 81 k-points, further k-points of its own for the field's response): 8 s on 16 vCPUs (AMD EPYC).", "phono3py and FourPhonon, phonon Boltzmann transport with three-phonon scattering and randomly sampled four-phonon processes, after a fit of force constants to given forces (13 atoms, 510 three-phonon q-points): 3.8 min on 16 vCPUs (Intel Xeon).", "Together these used 4.6 vCPU-hours."]}}